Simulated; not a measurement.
{"formula": "Ba2Zn17", "space_group": "R-3m", "property": "optical response and colour of a metal", "method": {"name": "r²SCAN", "program": "dft", "known_error": "In our tests on 21 metals, its reflectance near 633 nm missed the measured one by 4 percentage points in the median, but by 19 to 28 in copper, TiN and AuAl₂, and in an earlier test by 38 in VN."}, "notes": ["The spectrum is that of independent particles, without local fields or spin–orbit coupling. The free electrons' damping isn't calculated, but taken as 0.1 eV. The transitions between bands are smeared by 0.1 eV, and their lifetimes, which would smooth peaks and dips, are left out.", "A reflectance is a flat surface's at normal incidence, and the colour is that of its mirror reflection in daylight. They and ε are means over polarisations. The film is free-standing and has that mean ε, and the sunlight is AM1.5G. The sphere is far smaller than the wavelength, and a value for a range is a mean over photon energy.", "The lowest plasmon is taken as the first energy at which ε₁ rises through zero with an ε₂ under 2, or under 5 if that zero is sharp. The strongest peak of energy loss can lie far higher. Over 8 eV ε₁ often grazes zero, so the plasmon can be many eV wide, and another zero could have counted. Its energy hasn't been tested against measurement."], "values": {"unscreened_plasma_energy_of_free_electrons_eV": 3.77, "polarisation_of_plasmon_and_onset": "none, as they are those of the mean ε", "lowest_plasmon_eV": 11.26, "interband_onset_eV": null, "reflectance_percent": {"450 nm": 74, "550 nm": 72, "633 nm": 71, "650 nm": 71}, "permittivity_at_633_nm": {"ε1": -17, "ε2": 35}, "interband_ε2": {"0.5 eV": 120, "0.75 eV": 77, "1 eV": 49, "1.25 eV": 46, "1.5 eV": 43, "2 eV": 34, "3 eV": 12, "5 eV": 3.6}, "plasmonic_quality_−ε1/ε2_at_633_nm": 0.47, "colour_CIELAB": {"L*": 88, "a*": 0, "b*": -1, "C*": 1}, "sunlight_absorbed_by_an_opaque_piece_percent": 28, "daylight_through_a_10_nm_film_percent": 13, "width_of_hyperbolic_range_eV": 0.0, "absorption_of_a_small_sphere_in_water_um2_per_um3": {"400 to 700 nm": 9.1, "700 to 1350 nm": 3.1}, "mean_interband_ε2_from_800_to_2500_nm": 62}, "structure": {"cell": {"a": 9.239, "c": 13.473}, "sites": [["Ba", "6c", 0, 0, 0.3417], ["Zn", "6c", 0, 0, 0.0971], ["Zn", "9d", 0.5, 0, 0.5], ["Zn", "18f", 0.2808, 0, 0], ["Zn", "18h", 0.1643, 0.8357, 0.1742]], "relaxed_in": "r²SCAN", "starting_structure": "a calculated one from the Alexandria database"}, "ground_state": {"method": "r²SCAN", "program": "dft", "energy_above_hull_meV_per_atom": 75, "magnetic_order": "none"}, "notes_on_the_results": {"notes": ["The free electrons' plasma energy is 3.77 eV (3.8 across c and 3.7 along c). With the transitions between bands, the lowest plasmon lies at 11.26 eV, where the mean ε₁ rises through zero and ε₂, with the free electrons' part, is 0.80.", "The mean ε₂ of the transitions between bands is already over 1 at 0.3 eV, the lowest energy that is looked at, so no onset is given. A clear window, in which it stays under 1 just above the plasmon, is looked for only where the plasmon lies under 5 eV.", "The absorption of a small sphere of it in water has no strong, clear peak between 0.5 and 5 eV, but rises to 123 μm² per μm³ by 5 eV. The sphere's plasmon needs ε₁ near −3.5 and a small ε₂."]}, "run_times": {"this_property": ["r²SCAN single point with independent-particle optics (19 atoms, 200 k-points, 222 bands, k·p interpolation between the k-points): 4.8 min on 4 vCPUs (Intel Xeon)."]}}